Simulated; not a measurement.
{"fragment": "CH3C(CH3)N", "formula": "C3H6N", "face": "NiSi(111)", "about": "Part of a network of reactions for the thermal atomic layer deposition of NiSi on itself. The slab was cut from the crystal at rev-vdW-DF2's lattice (a = 5.156, b = 3.364, c = 5.600 Å), and is 8.2 Å thick, with its lowest 57% of atoms held and Ni and Si outermost. In rev-vdW-DF2 it had the lowest surface energy, by only 1 to 3%, of 39 endings of 9 low-index faces that aren't polar, each in its smallest cell, at chemical potentials midway between those of the film's equilibria with its two neighbouring solids. In rev-vdW-DF2's tests of this slab with Cl, CO and an adatom, a finer k-mesh than the energies' moved an energy of adsorption by up to 0.01 eV (0.8%), a wider cell (where the site was the same) by 0.009 eV (0.7%), and more held layers by 0.03 eV (2.3%), where the percentages are of those energies' mean size.", "method": "Plane-wave PAW DFT. rev-vdW-DF2 made the structures and vibrations, from starts that learned potentials proposed, and r²SCAN+rVV10, optB88-vdW and RPBE are single points on those structures. optB88-vdW is close kin to rev-vdW-DF2, so their agreement shows little, and RPBE has no dispersion, so it binds large fragments too weakly. A star marks what is adsorbed. Each fragment is alone in its cell on a clean face, where a film that grows is crowded and rough. Energies are electronic, with no zero-point energy unless they say so. The slab is Ni42Si48, with its lowest 51 atoms held, in a cell of 1.16 nm² by 25 Å, with a dipole correction. Its k-mesh is 2×2 shifted for structures and 3×3 shifted for energies, which are extrapolated from a Gaussian smearing of 0.2 eV. Each energy had a search for lower electronic states. rev-vdW-DF2's also tested for a magnet, and the other methods have spin only where it found one. Free molecules and solids were relaxed in rev-vdW-DF2 too, in cells and meshes of their own, and each method has one cutoff for them and the slab. Atoms count as bonded within 1.22 times the sum of their covalent radii plus 0.1 Å, and hollows of different stacking aren't told apart. Wavenumbers are with the slab held still, so by the reduced mass the stretch of a bond to one of its atoms is too low, by up to about half where that atom is much the lighter.", "search": "The learned potential PET-MAD relaxed 112 starts, which were made by docking it at random sites. It then tried 64 changes to the lowest. Another learned potential relaxed 144 more starts. DFT relaxed 5 of the proposed structures.", "known_errors": ["Against 9 binding energies of H, O and small molecules on Ru, Rh and Ir, derived from measurements, the mean absolute error was 0.33 eV (29% of the mean size) in rev-vdW-DF2, 0.49 (43%) in r²SCAN+rVV10, 0.33 (29%) in optB88-vdW and 0.29 (25%) in RPBE. In rev-vdW-DF2, all of them were too strong. RPBE's error is mostly that of NH₃ and two alkanes, which it binds too weakly or not at all. In rev-vdW-DF2, 7 differences between them of over 0.2 eV (0.61 on average) were 25% off, and 100% had the right sign. So rev-vdW-DF2 missed our pass mark (0.2 eV and 25%, with differences under 50% off and 85% right in sign). Trends between faces are barely tested. No measured case had a halogen, a precursor or a large ligand, or was on Mo or a compound.", "A random 75 early fragments were searched again, about three times as hard and from another seed. In rev-vdW-DF2 that found a state over 0.1 eV lower (3% of a mean formation energy) in 6 of them, by at most 0.8 eV. The larger ones among them had had about 50 to 65 starts on PET-MAD, where later ones have 112."], "formation_energy_eV": {"reaction": "3 CH4(g) + NH3(g) → CH3C(CH3)N* + 4.5 H2(g)", "rev-vdW-DF2": 1.58, "r²SCAN+rVV10": 1.79, "optB88-vdW": 1.5, "RPBE": 2.98, "range": "1.48 eV, 75% of their mean size (0.29 eV without RPBE)", "signs": "agree"}, "in_rev-vdW-DF2": {"bonded": "C to 1 Si; N to 2 Si", "bonds_to_the_slab_Å": {"C5–Si(s)": [2.02], "N10–Si(s)": [1.79, 1.85]}, "own_bonds_Å": {"C1–C5": 1.53, "C5–C6": 1.53, "C5–N10": 1.49}, "bader_charge_e": -1.89, "bader_charges_e": {"C1": 0.02, "C5": -0.21, "C6": 0.01, "N10": -1.72}, "work_function_eV": {"clean": 4.92, "with_it": 4.57}, "largest_move_of_a_slab_atom_Å": 0.23, "wavenumbers_cm-1": "123 157 176 211 248 272 313 366 444 547 606 771 913 917 974 1068 1141 1142 1340 1360 1412 1418 1431 1439 2914 2922 2979 2988 3001 3008", "poses_and_their_eV_above_it_on_the_structures_mesh": [["C to 1 Si; N to 2 Si", 0.0], ["N to 2 Si", 0.05], ["C to 1 Si; N to 2 Si", 0.23], ["N to 1 Ni and 1 Si", 0.33]], "structure_Å": "C1 0.00 0.00 2.59; H2 0.46 -0.87 2.11; H3 0.81 0.61 3.03; H4 -0.65 -0.36 3.40; C5 -0.83 0.84 1.61; C6 -1.46 2.00 2.38; H7 -2.11 1.60 3.18; H8 -2.08 2.64 1.74; H9 -0.68 2.62 2.84; N10 -1.86 0.01 0.93; Si(s) 0.26 1.46 0.03; Si(s) -2.94 0.82 -0.24; Si(s) -1.14 -1.26 -0.21"}, "run_times": ["a search for a fragment's poses with the learned potential PET-MAD (100 atoms): 667 s on 16 vCPUs (AMD EPYC).", "relaxations with a learned potential, and not DFT (100 atoms): 26 s on one shared H100.", "rev-vdW-DF2 relaxation of a slab, 6 runs (90 to 100 atoms): 40 to 220 s each on 16 vCPUs (AMD EPYC, Intel Xeon).", "rev-vdW-DF2 single point on a slab, with a search for lower electronic states, 4 runs (90 to 100 atoms): 27 to 335 s each on 16 vCPUs (AMD EPYC).", "r²SCAN+rVV10 single point on a slab, with a search for lower electronic states, 2 runs (90 to 100 atoms): 126 to 166 s each on 16 vCPUs (AMD EPYC).", "optB88-vdW single point on a slab, with a search for lower electronic states, 2 runs (90 to 100 atoms): 44 to 52 s each on 16 vCPUs (AMD EPYC).", "RPBE single point on a slab, with a search for lower electronic states, 2 runs (90 to 100 atoms): 29 to 59 s each on 16 vCPUs (AMD EPYC, Intel Xeon).", "rev-vdW-DF2 force constants of an adsorbate by finite differences in the DFT code, 2 runs (100 atoms): 433 to 1,301 s each on 16 vCPUs (AMD EPYC, Intel Xeon)."]}